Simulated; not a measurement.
{"formula": "Sr2Pd6GaAs", "space_group": "R-3m", "property": "plasma frequency and Fermi velocity", "method": {"name": "r²SCAN", "program": "The DFT code and BoltzTraP2 26.3.1", "known_error": "In our tests on 28 metals, its plasma frequencies missed the measured ones by 13% in the median and were mostly too high, most of all in the magnets Fe and FeSn, at 1.7 and 2.6 times the measured."}, "notes": ["BoltzTraP2 interpolated the bands from 2045 irreducible k-points. The sums over the Fermi surface are at 300 K, without spin–orbit coupling. The plasma frequency is Drude's, unscreened. All electrons are taken to have one mean free path λ, which isn't calculated. Correlations that make electrons heavier are left out."], "caution": "Some of these results are doubtful; see the notes after them.", "values": {"plasma_frequency_eV": 0.76, "rms_fermi_velocity_1e5_m_per_s": 2.35, "resistivity_times_mean_free_path_1e-16_ohm_m2": 254, "lowest_plasma_frequency_eV": 0.58, "highest_plasma_frequency_eV": 0.84, "resistivity_times_mean_free_path_along_best_axis_1e-16_ohm_m2": 221, "resistivity_times_mean_free_path_along_worst_axis_1e-16_ohm_m2": 359}, "structure": {"cell": {"a": 6.611, "c": 16.748}, "sites": [["Sr", "6c", 0, 0, 0.2809], ["Pd", "18h", 0.1375, 0.8625, 0.1135], ["Ga", "3a", 0, 0, 0], ["As", "3b", 0, 0, 0.5]], "relaxed_in": "r²SCAN", "starting_structure": "a calculated one from the Alexandria database"}, "ground_state": {"method": "r²SCAN", "program": "dft", "energy_above_hull_meV_per_atom": 68, "magnetic_order": "none"}, "notes_on_the_results": {"notes": ["The plasma frequency is 0.84 eV in the ab plane and 0.58 along c, with a root mean square of 0.76. On their own k-mesh, these sums have 0.085 states per eV and atom at the Fermi level.", "The resistivity times λ is 221 × 10⁻¹⁶ Ω m² in the ab plane and 359 along c, with a harmonic mean of 254.", "In this method it has few carriers, whose number rests on a slight overlap of the bands, so these figures are only rough.", "The remaining notes are on the crystal's structure and ground state.", "The ground state's bands, in r²SCAN, touch or overlap only slightly, and that functional can close a real gap."]}, "run_times": {"this_property": ["r²SCAN single point with band energies (10 atoms, 6×6×6 k-mesh, bands at 44 k-points): 17 s on 4 vCPUs (AMD EPYC).", "r²SCAN single point with band energies, 9 runs (10 atoms, 6×6×6 k-mesh): from 10 s (bands at 111 k-points) to 34 s (bands at 1,023 k-points) on 16 vCPUs, summing to 2.8 min.", "BoltzTraP2, band interpolation and Boltzmann transport, 5 runs (10 atoms, 4 bands): from 3 s (44 irreducible k-points) to 22 s (2,045 irreducible k-points) on 4 vCPUs, summing to 37 s.", "Together these used 48 vCPU-minutes."]}}